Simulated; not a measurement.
{"series": "Ions by the loss of I from GeCl₃₋ₙIₙ, in the gas", "what_changes": "the number of Cl ligands that I replaces, n", "about": "These values are gathered from the members' own records, and the series may have further members that aren't given here. A pair of members is compared in the methods that have both. The methods disagree on it if two put it in opposite orders, each by more than any stated margin, and it's otherwise too close to tell if one is within that margin. Signs are counted likewise. A percentage is null where the mean size is within the margin. Agreement between methods doesn't show that they're right.", "quantities": [{"quantity": "the threshold at 0 K of dissociative attachment, with the electron on what is lost, in eV", "methods_and_checks": ["A threshold is the least energy that an electron has to bring for the parts at rest, with no barrier or resonance calculated, and a negative one means that the step gives out energy. Single points in PySCF, in a triple-zeta basis with diffuse functions (quadruple zeta for CCSD(T)), on ωB97X-D3(BJ) structures, with a shared spin–orbit shift and, unless the value is vertical, zero-point energy. A member may never have been made. Each ion has the lowest form that any start reached. Other isomers weren't searched for, and may lie lower. Thresholds of attachment aren't checked against measurements."], "members": [{"member": "e⁻ + GeCl2I → GeCl2 + I⁻", "ωB97M-V": -2.28, "PBE0-D3(BJ)": -2.03, "r²SCAN-D4": -2.01, "B2GP-PLYP-D3(BJ)": -2.08, "CCSD(T)": -2.23}, {"member": "e⁻ + GeClI2 → GeClI + I⁻", "ωB97M-V": -2.1, "PBE0-D3(BJ)": -1.87, "r²SCAN-D4": -1.87, "B2GP-PLYP-D3(BJ)": -1.92, "CCSD(T)": -2.07}, {"member": "e⁻ + GeI3 → GeI2 + I⁻", "ωB97M-V": -1.97, "PBE0-D3(BJ)": -1.76, "r²SCAN-D4": -1.77, "B2GP-PLYP-D3(BJ)": -1.8, "CCSD(T)": -1.95}], "agreement": {"margin": 0.05, "all methods": {"on_each_member's_sign": {"agree": 3, "disagree": 0}, "on_each_pair's_order": {"agree": 3, "disagree": 0}}, "PBE0-D3(BJ) against ωB97M-V": {"on_each_member's_sign": {"agree": 3, "disagree": 0}, "on_each_pair's_order": {"agree": 3, "disagree": 0}, "mean_difference": 0.23, "mean_absolute_difference_as_percent_of_the_mean_size": 10.9, "mean_absolute_difference_in_changes_between_members_as_percent_of_their_mean_size": 12.9}, "r²SCAN-D4 against ωB97M-V": {"on_each_member's_sign": {"agree": 3, "disagree": 0}, "on_each_pair's_order": {"agree": 3, "disagree": 0}, "mean_difference": 0.233, "mean_absolute_difference_as_percent_of_the_mean_size": 11.0, "mean_absolute_difference_in_changes_between_members_as_percent_of_their_mean_size": 22.6}, "B2GP-PLYP-D3(BJ) against ωB97M-V": {"on_each_member's_sign": {"agree": 3, "disagree": 0}, "on_each_pair's_order": {"agree": 3, "disagree": 0}, "mean_difference": 0.183, "mean_absolute_difference_as_percent_of_the_mean_size": 8.7, "mean_absolute_difference_in_changes_between_members_as_percent_of_their_mean_size": 9.7}, "CCSD(T) against ωB97M-V": {"on_each_member's_sign": {"agree": 3, "disagree": 0}, "on_each_pair's_order": {"agree": 3, "disagree": 0}, "mean_difference": 0.0333, "mean_absolute_difference_as_percent_of_the_mean_size": 1.6, "mean_absolute_difference_in_changes_between_members_as_percent_of_their_mean_size": 9.7}}}, {"quantity": "the threshold at 0 K of dissociative ionisation, in eV", "methods_and_checks": ["A threshold is the least energy that an electron has to bring for the parts at rest, with no barrier or resonance calculated, and a negative one means that the step gives out energy. Single points in PySCF, in a triple-zeta basis with diffuse functions (quadruple zeta for CCSD(T)), on ωB97X-D3(BJ) structures, with a shared spin–orbit shift and, unless the value is vertical, zero-point energy. A member may never have been made. Each ion has the lowest form that any start reached. Other isomers weren't searched for, and may lie lower. The check that follows covers only the members that are marked as within it. On 16 measured thresholds of dissociative ionisation (of halomethanes, three hydrides and three carbonyls), ωB97M-V is off by a mean of 0.25 eV (2.1%), which passes the limit of 3% that was set beforehand, as do its trends."], "members": [{"member": "e⁻ + GeCl2I → GeCl2⁺ + I + 2 e⁻", "ωB97M-V": 10.78, "PBE0-D3(BJ)": 10.97, "r²SCAN-D4": 10.98, "B2GP-PLYP-D3(BJ)": 10.92, "CCSD(T)": 10.87}, {"member": "e⁻ + GeClI2 → GeClI⁺ + I + 2 e⁻", "ωB97M-V": 10.25, "PBE0-D3(BJ)": 10.43, "r²SCAN-D4": 10.43, "B2GP-PLYP-D3(BJ)": 10.36, "CCSD(T)": 10.3}, {"member": "e⁻ + GeI3 → GeI2⁺ (rearranged) + I + 2 e⁻", "note": "GeI2⁺ has 1 new I–I contact at a bonding distance (3.13 Å). So this value isn't comparable with an intact ion's.", "ωB97M-V": 9.86, "PBE0-D3(BJ)": 10.03, "r²SCAN-D4": 10.07, "B2GP-PLYP-D3(BJ)": 9.96, "CCSD(T)": 9.92}], "agreement": {"margin": 0.05, "all methods": {"on_each_member's_sign": {"agree": 3, "disagree": 0}, "on_each_pair's_order": {"agree": 3, "disagree": 0}}, "PBE0-D3(BJ) against ωB97M-V": {"on_each_member's_sign": {"agree": 3, "disagree": 0}, "on_each_pair's_order": {"agree": 3, "disagree": 0}, "mean_difference": 0.18, "mean_absolute_difference_as_percent_of_the_mean_size": 1.7, "mean_absolute_difference_in_changes_between_members_as_percent_of_their_mean_size": 2.2}, "r²SCAN-D4 against ωB97M-V": {"on_each_member's_sign": {"agree": 3, "disagree": 0}, "on_each_pair's_order": {"agree": 3, "disagree": 0}, "mean_difference": 0.197, "mean_absolute_difference_as_percent_of_the_mean_size": 1.9, "mean_absolute_difference_in_changes_between_members_as_percent_of_their_mean_size": 3.3}, "B2GP-PLYP-D3(BJ) against ωB97M-V": {"on_each_member's_sign": {"agree": 3, "disagree": 0}, "on_each_pair's_order": {"agree": 3, "disagree": 0}, "mean_difference": 0.117, "mean_absolute_difference_as_percent_of_the_mean_size": 1.1, "mean_absolute_difference_in_changes_between_members_as_percent_of_their_mean_size": 4.3}, "CCSD(T) against ωB97M-V": {"on_each_member's_sign": {"agree": 3, "disagree": 0}, "on_each_pair's_order": {"agree": 3, "disagree": 0}, "mean_difference": 0.0667, "mean_absolute_difference_as_percent_of_the_mean_size": 0.6, "mean_absolute_difference_in_changes_between_members_as_percent_of_their_mean_size": 4.3}}}, {"quantity": "the threshold at 0 K of dissociative attachment, with the electron on what remains, in eV", "methods_and_checks": ["A threshold is the least energy that an electron has to bring for the parts at rest, with no barrier or resonance calculated, and a negative one means that the step gives out energy. Single points in PySCF, in a triple-zeta basis with diffuse functions (quadruple zeta for CCSD(T)), on ωB97X-D3(BJ) structures, with a shared spin–orbit shift and, unless the value is vertical, zero-point energy. A member may never have been made. Each ion has the lowest form that any start reached. Other isomers weren't searched for, and may lie lower. Thresholds of attachment aren't checked against measurements."], "members": [{"member": "e⁻ + GeCl2I → GeCl2⁻ + I", "ωB97M-V": -0.77, "PBE0-D3(BJ)": -0.54, "r²SCAN-D4": -0.53, "B2GP-PLYP-D3(BJ)": -0.59, "CCSD(T)": -0.72}, {"member": "e⁻ + GeClI2 → GeClI⁻ + I", "ωB97M-V": -0.87, "PBE0-D3(BJ)": -0.62, "r²SCAN-D4": -0.62, "B2GP-PLYP-D3(BJ)": -0.65, "CCSD(T)": -0.82}, {"member": "e⁻ + GeI3 → GeI2⁻ + I", "ωB97M-V": -0.95, "PBE0-D3(BJ)": -0.69, "r²SCAN-D4": -0.7, "B2GP-PLYP-D3(BJ)": -0.71, "CCSD(T)": -0.91}], "agreement": {"margin": 0.05, "all methods": {"on_each_member's_sign": {"agree": 3, "disagree": 0}, "on_each_pair's_order": {"agree": 3, "disagree": 0}}, "PBE0-D3(BJ) against ωB97M-V": {"on_each_member's_sign": {"agree": 3, "disagree": 0}, "on_each_pair's_order": {"agree": 3, "disagree": 0}, "mean_difference": 0.247, "mean_absolute_difference_as_percent_of_the_mean_size": 28.6, "mean_absolute_difference_in_changes_between_members_as_percent_of_their_mean_size": 16.7}, "r²SCAN-D4 against ωB97M-V": {"on_each_member's_sign": {"agree": 3, "disagree": 0}, "on_each_pair's_order": {"agree": 3, "disagree": 0}, "mean_difference": 0.247, "mean_absolute_difference_as_percent_of_the_mean_size": 28.6, "mean_absolute_difference_in_changes_between_members_as_percent_of_their_mean_size": 5.6}, "B2GP-PLYP-D3(BJ) against ωB97M-V": {"on_each_member's_sign": {"agree": 3, "disagree": 0}, "on_each_pair's_order": {"agree": 3, "disagree": 0}, "mean_difference": 0.213, "mean_absolute_difference_as_percent_of_the_mean_size": 24.7, "mean_absolute_difference_in_changes_between_members_as_percent_of_their_mean_size": 33.3}, "CCSD(T) against ωB97M-V": {"on_each_member's_sign": {"agree": 3, "disagree": 0}, "on_each_pair's_order": {"agree": 3, "disagree": 0}, "mean_difference": 0.0467, "mean_absolute_difference_as_percent_of_the_mean_size": 5.4, "mean_absolute_difference_in_changes_between_members_as_percent_of_their_mean_size": 5.6}}}]}